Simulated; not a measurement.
{"step": "AlClF* → AlF* + Cl*", "face": "Al₃Ti(110)", "about": "Part of a network of reactions for the thermal atomic layer deposition of Al3Ti on itself. The slab was cut from the crystal at rev-vdW-DF2's lattice (a = 3.833, c = 8.610 Å), and is 8.1 Å thick, with its lowest 57% of atoms held and Al outermost. In rev-vdW-DF2 it had the lowest surface energy of 23 endings of 9 low-index faces that aren't polar, each in its smallest cell, at chemical potentials midway between those of the film's equilibria with its two neighbouring solids. In rev-vdW-DF2's tests of this slab with Cl, CO and an adatom, a finer k-mesh than the energies' moved an energy of adsorption by up to 0.03 eV (1.9%), a wider cell (where the site was the same) by 0.007 eV (0.5%), and more held layers by 0.07 eV (4.5%), where the percentages are of those energies' mean size.", "method": "Plane-wave PAW DFT in our DFT code. rev-vdW-DF2 made the structures and vibrations, from starts that learned potentials proposed, and r²SCAN+rVV10, optB88-vdW and RPBE are single points on those structures. optB88-vdW is close kin to rev-vdW-DF2, so their agreement shows little, and RPBE has no dispersion, so it binds large fragments too weakly. A star marks what is adsorbed. Each fragment is alone in its cell on a clean face, where a film that grows is crowded and rough. Energies are electronic, with no zero-point energy unless they say so. The slab is Al66Ti18, with its lowest 48 atoms held, in a cell of 1.40 nm² by 25 Å, with a dipole correction. Its k-mesh is 2×2 shifted for structures and 3×3 shifted for energies, which are extrapolated from a Gaussian smearing of 0.2 eV. Each energy had a search for lower electronic states. rev-vdW-DF2's also tested for a magnet, and the other methods have spin only where it found one. Wavenumbers are with the slab held still, so by the reduced mass the stretch of a bond to one of its atoms is too low, by up to about half where that atom is much the lighter. Reactants and products are each at their lowest found, and apart, from runs that aren't among those timed here. Atoms count as bonded within 1.22 times the sum of their covalent radii plus 0.1 Å, and hollows of different stacking aren't told apart.", "search": "The learned potential PET-MAD began 18 scans and 40 guesses with the bonds half made, and refined the lowest, which it also tried at 24 other places. Another learned potential climbed from 32 copies of the lowest tops. DFT tried 1 of the lowest paths, and a lower one may exist. Moves between sites and conformers are taken to be faster than the step. One calculator jumped between all these structures, which is the likely cause of any warning on its trajectory's energy.", "known_errors": ["Against 15 barriers of small molecules on Ru, Rh, Ir and NiAl, derived from measurements (three are those of functionals that match molecular beams, one of them RPBE), the mean absolute error was 0.41 eV (46% of the mean size) in rev-vdW-DF2, 0.50 (55%) in r²SCAN+rVV10, 0.35 (39%) in optB88-vdW and 0.16 (18%) in RPBE. On average rev-vdW-DF2 put the 7 from the gas 0.56 eV (77%) too low, the 5 splittings on the surface 0.29 eV (31%) too low and the 3 recombinations 0.28 eV (22%) too high. In rev-vdW-DF2, 29 differences between them of over 0.2 eV (0.87 on average) were 58% off, and 86% had the right sign. So rev-vdW-DF2 missed our pass mark (0.2 eV and 25%, with differences under 50% off and 85% right in sign). RPBE met it. Trends between faces are barely tested. No measured case had a halogen, a precursor or a large ligand, or was on Mo or a silicide.", "In all 26 whole reactions that were checked against tabulated enthalpies (of metal halides, carbonyls and RuO₄), all four methods put the way from the gaseous precursor to the film too far uphill, by a mean 1.6 to 1.9 eV a molecule (47% to 57% of the mean size). Their spread doesn't show this error, and how it's shared among the steps is unknown.", "A random 162 steps were searched again on PET-MAD alone, about three times as hard and from another seed. In rev-vdW-DF2 its top was over 0.1 eV lower (about 14% of a typical barrier) in 24, and that much higher in 11. Only 10 of the lower ones were converged saddles that lead to the products, and those were at most 0.5 eV lower.", "As a test of the program alone, VASP made r²SCAN+rVV10 single points on the same structures for 1099 steps of smaller fragments without spin. Its barriers differed from our DFT code's by a mean 0.004 eV (0.6% of their mean size), and by at most 0.03."], "outcome": "The top is a saddle that was converged on DFT's forces, with a negative curvature along its mode. DFT relaxations from its two sides gave the structures before and after it. Those could stop at 0.05 eV/Å, so either may be a shelf and no true minimum.", "top_above_the_reactants_eV": {"rev-vdW-DF2": 0.45, "r²SCAN+rVV10": 0.55, "optB88-vdW": 0.48, "RPBE": 0.45, "range": "0.10 eV, 21% of their mean size (0.10 eV without RPBE)"}, "reaction_energy_eV": {"rev-vdW-DF2": 0.45, "r²SCAN+rVV10": 0.52, "optB88-vdW": 0.47, "RPBE": 0.41, "range": "0.11 eV, 24% of their mean size (0.07 eV without RPBE)", "signs": "agree"}, "rates": {"about": "By transition-state theory, at kT/h over the highest in free energy of the top and the two sides, with no tunnelling, diffusion or count of equivalent paths. Where two fragments meet, a constant is per site, and is to be multiplied by both coverages. The adsorbate's atoms vibrate harmonically on a rigid slab, with imaginary modes and those under 50 cm⁻¹ raised to that, which understates the entropy of what is loosely bound.", "°C": [200, 300, 400], "forward": {"rev-vdW-DF2_zero_point_change_to_the_top_eV": -0.02, "rev-vdW-DF2_prefactor_over_the_top_at_300_°C_per_s": "9.3e+12", "log10_rate_constant_per_s": {"rev-vdW-DF2": [8.3, 9.1, 9.7], "r²SCAN+rVV10": [7.3, 8.3, 9.0], "optB88-vdW": [8.0, 8.9, 9.5], "RPBE": [8.3, 9.2, 9.7], "range": [1.0, 0.9, 0.7], "range_without_RPBE": [1.0, 0.8, 0.7]}}, "backward": {"rev-vdW-DF2_zero_point_change_to_the_top_eV": 0.0, "rev-vdW-DF2_prefactor_over_the_top_at_300_°C_per_s": "2.1e+12", "log10_rate_constant_per_s": {"rev-vdW-DF2": [12.3, 12.3, 12.3], "r²SCAN+rVV10": [12.1, 12.1, 12.2], "optB88-vdW": [12.3, 12.3, 12.3], "RPBE": [12.0, 12.0, 12.1], "range": [0.3, 0.3, 0.2], "range_without_RPBE": [0.2, 0.2, 0.1]}}}, "in_rev-vdW-DF2": {"apart": {"AlClF*": "Al to 4 Al and 1 Ti; F to 1 Al", "AlF*": "Al to 4 Al and 1 Ti", "Cl*": "Cl to 2 Al"}, "along_the_path": {"before": {"eV_against_the_top_on_the_structures_mesh": -0.35, "parting_Al1–Cl2_Å": 2.32, "bonded": "Al to 4 Al and 1 Ti; Cl to 1 Al"}, "top": {"eV_against_the_top_on_the_structures_mesh": 0.0, "parting_Al1–Cl2_Å": 3.16, "bonded": "Al to 4 Al and 1 Ti; Cl to 2 Al"}, "after": {"eV_against_the_top_on_the_structures_mesh": -0.03, "parting_Al1–Cl2_Å": 3.57, "bonded": "Al to 4 Al and 1 Ti; Cl to 2 Al"}}, "at_the_top": {"bonds_to_the_slab_Å": {"Al1–Ti(s)": [2.55], "Al1–Al(s)": [2.91, 2.91, 2.92, 2.93], "Cl2–Al(s)": [2.3, 2.76]}, "own_bonds_Å": {"Al1–F3": 1.67}, "bader_charge_e": -0.97, "bader_charges_e": {"Al1": 0.74, "Cl2": -0.83, "F3": -0.88}, "work_function_eV": {"clean": 4.3, "with_it": 4.79}, "d_band_centre_of_the_bonded_atoms_when_clean_eV": 1.23, "largest_move_of_a_slab_atom_Å": 0.09, "wavenumbers_cm-1": "75i 54 61 85 132 176 199 242 802", "structure_Å": "Al1 0.00 0.00 1.29; Cl2 2.35 -1.95 2.12; F3 -0.28 0.13 2.93; Ti(s) 0.01 -0.02 -1.26; Al(s) -1.39 -2.22 -0.02; Al(s) 1.41 2.18 -0.02; Al(s) 1.39 -2.24 0.05; Al(s) -1.39 2.20 -0.04; Al(s) 4.11 -2.17 0.01"}}, "run_times": ["a search for a fragment's poses with the learned potential PET-MAD (87 atoms): 439 s on 16 vCPUs (AMD EPYC).", "a search for a step's saddles with the learned potential PET-MAD (87 atoms): 599 s on 16 vCPUs (AMD EPYC).", "rev-vdW-DF2 search for a saddle and its ends in our DFT code, with the learned potential PET-MAD choosing the steps (87 atoms): 505 s on 16 vCPUs (Intel Xeon).", "rev-vdW-DF2 relaxation of a slab in our DFT code (84 atoms): 22 s on 16 vCPUs (AMD EPYC).", "rev-vdW-DF2 single point on a slab in our DFT code, with a search for lower electronic states, 3 runs (84 to 87 atoms): 16 to 228 s each on 16 vCPUs (AMD EPYC).", "r²SCAN+rVV10 single point on a slab in our DFT code, with a search for lower electronic states, 2 runs (84 to 87 atoms): 87 to 161 s each on 16 vCPUs (AMD EPYC, Intel Xeon).", "optB88-vdW single point on a slab in our DFT code, with a search for lower electronic states, 2 runs (84 to 87 atoms): 23 to 48 s each on 16 vCPUs (AMD EPYC, Intel Xeon).", "RPBE single point on a slab in our DFT code, with a search for lower electronic states, 2 runs (84 to 87 atoms): 21 to 79 s each on 16 vCPUs (AMD EPYC, Intel Xeon).", "searches for saddles and their ends with a learned potential, and not DFT (87 atoms): 7 s on one shared H100.", "rev-vdW-DF2 force constants of an adsorbate by finite differences in our DFT code (87 atoms): 196 s on 16 vCPUs (AMD EPYC)."]}